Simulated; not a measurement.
{"formula": "Sr3Ga2P4", "space_group": "C2/c", "property": "point defect", "of": {"defect": "C on P's site", "site": ["P", "8f", 0.1581, 0.0817, 0.5757]}, "method": {"name": "HSE06 supercell at one k-point, with the atoms held where r²SCAN left them after a search in PBEsol, and corrected for its size", "program": "VASP 6.6.1, with our DFT code for the band gap and the permittivities, and pydefect 0.10.1 for the correction", "known_error": "Only two deep acceptors' levels were checked, which were 0.06 and 0.13 eV deeper than measured."}, "notes": ["VASP then ran HSE06 on six of the defect's structures and on the perfect cell, with the atoms held. Those are the states that were stable in r²SCAN or might become so, and the hybrid hasn't tested any other charge. The valence-band top is the perfect cell's highest level, moved by r²SCAN's step from its k-point to the true top, and the gap of 1.8 eV is HSE06's by our DFT code.", "Only the nearest neighbours are listed, so longer bonds may be left out.", "The remaining notes are on the crystal's structure and ground state.", "The gap in r²SCAN is typically 20 to 30% too narrow, by our tests."], "caution": "Some of these results are doubtful; see the notes after them.", "values": {"host_band_gap_eV": 1.77, "stable_charges": null, "transition_levels": [{"charges": "+2/0", "above_valence_band_eV": null, "below_conduction_band_eV": null}, {"charges": "0/-1", "above_valence_band_eV": 0.25, "below_conduction_band_eV": 1.52}]}, "structure": {"cell": {"a": 13.201, "b": 10.219, "c": 6.661, "beta": 90.41}, "sites": [["Sr", "4e", 0, 0.1003, 0.25], ["Sr", "8f", 0.1235, 0.3712, 0.5393], ["Ga", "8f", 0.2037, 0.1205, 0.9174], ["P", "8f", 0.1194, 0.3231, 0.0224], ["P", "8f", 0.1581, 0.0817, 0.5757]], "relaxed_in": "r²SCAN", "starting_structure": "a calculated one from the Materials Project"}, "ground_state": {"method": "r²SCAN", "program": "our DFT code", "energy_above_hull_meV_per_atom": 0, "magnetic_order": "none"}, "notes_on_the_results": {"notes": ["Charges from +3 to −1 were calculated, in a supercell of 54 atoms whose images lie 10.2 Å apart. There, at one mean-value k-point, away from Γ, VASP relaxed 17 defect structures with PBEsol, and then, with r²SCAN, the best at each charge that the defect held. A relaxation stops, often at its first step in the second functional, once it is predicted to gain under 4 meV more in the first or 8 meV in the second, and that gain is counted. One that runs out of steps may have up to 50 meV left. The size correction (after Kumagai and Oba) uses a static permittivity of 14.8 to 18.5 by axis. Of two sites it is on the one that is lowest at a charge of −1, by 0.71 eV in PBEsol. Its other charges were started only there, and on another site its levels may differ.", "The study in r²SCAN has these doubts. The closed shell at a charge of +1 came out unstable beside a stable open one, from whose structure it wasn't started. So a lower form or spin of it may have been missed, and its energy and levels aren't settled. The hybrid ran only on its structures, so a level beside a charge of +1 isn't settled here either.", "As the Fermi level rises through the gap, the defect's charge seems to go from +2 to 0, then −1. (+2/0) isn't settled, and came out 0.16 eV above the valence-band top and 1.62 eV below the conduction-band bottom. It takes more than one electron at once (negative U), and there the charge +1 lies 0.26 eV higher. (0/−1) lies 0.25 eV above the valence-band top and 1.52 eV below the conduction-band bottom.", "Counting from the valence-band top, the study from r²SCAN's energies, in the same gap, has (+2/0) at 0.10 eV; (0/−1) at 0.28 eV. Not all of that study's levels are settled.", "At a charge of −1, it has 2 Ga at 2.04 Å and 4 Sr at 2.80 to 2.87 Å, where P had 2 Ga at 2.39 Å and 4 Sr at 3.00 to 3.03 Å. At a charge of 0, with one unpaired electron and 69% of the atoms' spin on one C, it has 2 Ga at 2.07 Å and 4 Sr at 2.87 to 3.01 Å, where P had 2 Ga at 2.39 Å and 4 Sr at 3.00 to 3.03 Å. At a charge of +2, with one unpaired electron and 60% of the atoms' spin on one C, it has 1 P at 1.83 Å, 1 Ga at 1.99 Å and 3 Sr at 2.67 to 3.03 Å, where P had 2 Ga at 2.39 Å and 4 Sr at 3.00 to 3.03 Å (of which 1 Sr is now 3.58 Å away and 1 Ga is now 4.28 Å away), and lies 1.4 Å off the site.", "That near the valence-band top, and at so high a charge, (+2/0) may not lie in the gap at all, given the error of the correction for the cell's size.", "The remaining notes are on the crystal's structure and ground state.", "Learned potentials relaxed some other structures of this formula and put them higher, and DFT didn't calculate them, so one may still be lower."]}, "run_times": {"this_property": ["Our DFT code, r²SCAN single point (18 atoms, 24 k-points): 11 s on 4 vCPUs (AMD EPYC).", "Our DFT code, HSE06 single point with band energies (18 atoms, 36 k-points, bands at 4 k-points): 2.8 min on 32 vCPUs (AMD EPYC).", "Our DFT code, r²SCAN single point with band energies (18 atoms, 50 k-points, bands at 4 k-points): 15 s on 4 vCPUs (AMD EPYC).", "Our DFT code, r²SCAN DFPT Γ-point phonons, permittivity and Born charges with their ground state (18 atoms, 32 k-points, further k-points of its own for the field's response): 2.4 min on 16 vCPUs (AMD EPYC).", "pydefect, finite-size charge corrections, 28 runs: 2 to 4 s each on 4 vCPUs (AMD EPYC), summing to 83 s.", "Its runs, timed or not, include those on the perfect crystal, and the semilocal search for the defect's structures."]}}